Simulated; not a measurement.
{"formula": "La2Rh4Ge3Sb", "space_group": "P-4m2", "property": "orbital make-up of the electronic states", "method": {"name": "r²SCAN, with Löwdin's projections of the states", "program": "our DFT code", "known_error": "In our tests on 61 crystals, our DFT code and VASP agreed within 0.05 eV on a centre and 1 point on a share nine times in ten, but another choice of orbitals often changes a share by 10 to 60% of itself, and typically moves a centre by 0.1 eV, or by 0.3 for an early metal's d and 0.7 for a metal's p."}, "notes": ["Our DFT code projects the states on free atoms' orbitals, made orthogonal by Löwdin's method, and our own script averages over energy, so counts and shares are approximate.", "A shell's centre is the mean energy of the middle 80% of its filled states, over all its element's atoms, and its marks are the means around their 10% and 90% points. Its count includes its share of the bonds, so a formally empty shell has one too.", "Energies are from the Fermi level, and states are counted down to −12 eV, or −17 for La 5d, Ge 4s, Ge 4p, Sb 5s and Sb 5p. A shell may have gaps between its marks, so its centre is a mean and needn't be a level. Weight in a distant band can pull a mark far out, and the centre too.", "Densities of states are of both spins, and are converged to about 5%, except beside narrow peaks and in dips. Those at the Fermi level are averaged over about 0.1 eV, so beside a steep edge they take in its tail.", "The rest of the states lies in shells that aren't named, such as most elements' outer s, or in no orbital, as between the atoms. Most metals' empty p shells aren't projected on, so their neighbours' counts and shares take in part of that weight.", "The d shell of La is wide enough to take in part of the neighbours' states, so its weight in the filled states and at the Fermi level can be too high.", "The f shell of La is empty in the free atom, so its count is mixed in from other states, and its weight in the filled states and at the Fermi level depends much on the projection.", "These states are calculated without spin–orbit coupling, which would split Sb 5p."], "values": {"filled_shells": {"La 5d": {"electrons_per_atom": 2.1, "centre_eV": -2.7, "lower_mark_eV": -7.8, "upper_mark_eV": -0.4}, "La 4f": {"electrons_per_atom": 0.2, "centre_eV": -1.91, "lower_mark_eV": -5.0, "upper_mark_eV": -0.3}, "Rh 4d": {"electrons_per_atom": 8.4, "centre_eV": -2.79, "lower_mark_eV": -4.7, "upper_mark_eV": -1.3}, "Ge 4s": {"electrons_per_atom": 1.4, "centre_eV": -9.11, "lower_mark_eV": -10.1, "upper_mark_eV": -4.5}, "Ge 4p": {"electrons_per_atom": 2.7, "centre_eV": -3.42, "lower_mark_eV": -5.4, "upper_mark_eV": -0.8}, "Sb 5s": {"electrons_per_atom": 1.4, "centre_eV": -10.35, "lower_mark_eV": -11.7, "upper_mark_eV": -5.0}, "Sb 5p": {"electrons_per_atom": 3.1, "centre_eV": -4.01, "lower_mark_eV": -6.9, "upper_mark_eV": -0.8}}, "states_at_the_fermi_level_per_eV_per_atom": 0.48, "mean_states_per_eV_per_atom_in_ranges_from_the_fermi_level": {"−1.5 to 0 eV": 0.58, "−0.3 to 0 eV": 0.48, "0 to 0.3 eV": 0.53, "0 to 1.5 eV": 0.5}, "shares_at_the_fermi_level_percent": {"Rh 4d": 36, "La 5d": 25, "Ge 4p": 22, "Sb 5p": 5, "La 4f": 3, "Ge 4s": 3, "Sb 5s": 1, "the rest": 6}, "states_at_the_fermi_level_per_eV_per_atom_of_its_element": {"La 5d": 0.6, "La 4f": 0.065, "Rh 4d": 0.43, "Ge 4s": 0.041, "Ge 4p": 0.35, "Sb 5s": 0.035, "Sb 5p": 0.23}}, "structure": {"cell": {"a": 4.355, "c": 10.202}, "sites": [["La", "2g", 0, 0.5, 0.2485], ["Rh", "1a", 0, 0, 0], ["Rh", "1b", 0.5, 0.5, 0], ["Rh", "2g", 0, 0.5, 0.634], ["Ge", "1c", 0.5, 0.5, 0.5], ["Ge", "2g", 0, 0.5, 0.8761], ["Sb", "1d", 0, 0, 0.5]], "relaxed_in": "r²SCAN", "starting_structure": "a calculated one from the Alexandria database"}, "ground_state": {"method": "r²SCAN", "program": "our DFT code", "energy_above_hull_meV_per_atom": 57, "magnetic_order": "none"}, "notes_on_the_results": {"notes": ["Within 1.5 eV of the Fermi level the density of states, per eV and atom and averaged over about 0.1 eV, is highest (0.72) at +0.40 eV. Within 1.5 eV of the Fermi level it is lowest (0.36) at +1.20 eV."]}, "run_times": {"this_property": ["Our DFT code, r²SCAN single point with density of states (10 atoms, 256 k-points, 1,575-point k-mesh for the density of states): 30 s on 16 vCPUs (AMD EPYC)."]}}